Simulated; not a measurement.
{"series": "Wurtzites with 6 O on anion sites and 2 cation vacancies, in a cell of 48 formula units, stress-free", "what_changes": "the host", "about": "These values are gathered from the members' own records, and the series may have further members that aren't given here. A pair of members is compared in the methods that have both. The methods disagree on it if two put it in opposite orders, each by more than any stated margin, and it's otherwise too close to tell if one is within that margin. Signs are counted likewise. A percentage is null where the mean size is within the margin. Agreement between methods doesn't show that they're right.", "quantities": [{"quantity": "the rock salt phase's energy over the wurtzite phase's, in meV per formula unit", "methods_and_checks": ["DFT, from structures that the learned potential PET-MAD proposed. Each semilocal functional has its own relaxations, and any other method is a single point on those of r²SCAN+rVV10. Rock salt's cations are always quasi-random. The nearest checks against measurements follow, for r²SCAN+rVV10. The dopant's share past which rock salt is lower than wurtzite, against where it first appears in films: 33% off on 4 values (mark 25%). This missed our marks. It's 49% against 35 to 40% in AlScN, 37% against 58% in ZnMgO, and 19% against 30% in AlCrN."], "members": [{"member": "AlN", "r²SCAN+rVV10": 259.1, "r²SCAN": 300.4, "PBEsol": 177.0, "LDA": 158.3, "HSE06": 257.9}, {"member": "GaN", "r²SCAN+rVV10": 760.1, "r²SCAN": 811.7, "PBEsol": 732.3, "LDA": 744.1, "HSE06": 830.4}, {"member": "Al0.75Sc0.25N", "r²SCAN+rVV10": 132.8, "r²SCAN": 177.0, "PBEsol": 60.1, "LDA": 35.5, "HSE06": 145.5}, {"member": "Al0.67Sc0.33N", "r²SCAN+rVV10": 83.9, "r²SCAN": 128.4, "PBEsol": 21.2, "LDA": -5.3, "HSE06": 101.2}, {"member": "Al0.83Sc0.17N", "r²SCAN+rVV10": 184.3, "r²SCAN": 227.3, "PBEsol": 106.4, "LDA": 84.0, "HSE06": 192.2}, {"member": "Ga0.75Sc0.25N", "r²SCAN+rVV10": 382.3, "r²SCAN": 437.2, "PBEsol": 365.5, "LDA": 356.4, "HSE06": 453.1}], "agreement": {"margin": 2.0, "all methods": {"on_each_member's_sign": {"agree": 5, "disagree": 1}, "on_each_pair's_order": {"agree": 15, "disagree": 0}}, "r²SCAN against r²SCAN+rVV10": {"on_each_member's_sign": {"agree": 6, "disagree": 0}, "on_each_pair's_order": {"agree": 15, "disagree": 0}, "mean_difference": 46.6, "mean_absolute_difference_as_percent_of_the_mean_size": 15.5, "mean_absolute_difference_in_changes_between_members_as_percent_of_their_mean_size": 2.2}, "PBEsol against r²SCAN+rVV10": {"on_each_member's_sign": {"agree": 6, "disagree": 0}, "on_each_pair's_order": {"agree": 15, "disagree": 0}, "mean_difference": -56.7, "mean_absolute_difference_as_percent_of_the_mean_size": 18.9, "mean_absolute_difference_in_changes_between_members_as_percent_of_their_mean_size": 11.6}, "LDA against r²SCAN+rVV10": {"on_each_member's_sign": {"agree": 5, "disagree": 1}, "on_each_pair's_order": {"agree": 15, "disagree": 0}, "mean_difference": -71.6, "mean_absolute_difference_as_percent_of_the_mean_size": 23.8, "mean_absolute_difference_in_changes_between_members_as_percent_of_their_mean_size": 15.6}, "HSE06 against r²SCAN+rVV10": {"on_each_member's_sign": {"agree": 6, "disagree": 0}, "on_each_pair's_order": {"agree": 15, "disagree": 0}, "mean_difference": 29.6, "mean_absolute_difference_as_percent_of_the_mean_size": 10.0, "mean_absolute_difference_in_changes_between_members_as_percent_of_their_mean_size": 13.1}}}, {"quantity": "the wurtzite phase's gap, in eV", "methods_and_checks": ["DFT, from structures that the learned potential PET-MAD proposed. Each semilocal functional has its own relaxations, and any other method is a single point on those of r²SCAN+rVV10. The gap counts a defect's level. The nearest checks against measurements follow. The HSE06 gap, against AlScN, AlBN, AlYN and ZnMgO films: 12% off on 13 values (mark 10%); the changes are 39% off; 7 of 8 go the right way. This missed our marks."], "members": [{"member": "AlN", "r²SCAN+rVV10": 3.75, "r²SCAN": 3.76, "PBEsol": 3.07, "LDA": 3.32, "HSE06": 4.52}, {"member": "GaN", "r²SCAN+rVV10": 1.73, "r²SCAN": 1.71, "PBEsol": 1.25, "LDA": 1.45, "HSE06": 2.67}, {"member": "Al0.75Sc0.25N", "r²SCAN+rVV10": 3.24, "r²SCAN": 3.26, "PBEsol": 2.84, "LDA": 2.82, "HSE06": 4.16}, {"member": "Al0.67Sc0.33N", "r²SCAN+rVV10": 3.56, "r²SCAN": 3.58, "PBEsol": 3.11, "LDA": 3.08, "HSE06": 4.5}, {"member": "Al0.83Sc0.17N", "r²SCAN+rVV10": 3.49, "r²SCAN": 3.5, "PBEsol": 3.07, "LDA": 3.06, "HSE06": 4.43}, {"member": "Ga0.75Sc0.25N", "r²SCAN+rVV10": 2.49, "r²SCAN": 2.5, "PBEsol": 2.04, "LDA": 2.23, "HSE06": 3.32}], "agreement": {"margin": 0.03, "all methods": {"on_each_member's_sign": {"agree": 6, "disagree": 0}, "on_each_pair's_order": {"agree": 12, "disagree": 1, "too_close_to_tell": 2}}, "r²SCAN against r²SCAN+rVV10": {"on_each_member's_sign": {"agree": 6, "disagree": 0}, "on_each_pair's_order": {"agree": 15, "disagree": 0}, "mean_difference": 0.00833, "mean_absolute_difference_as_percent_of_the_mean_size": 0.5, "mean_absolute_difference_in_changes_between_members_as_percent_of_their_mean_size": 1.7}, "PBEsol against r²SCAN+rVV10": {"on_each_member's_sign": {"agree": 6, "disagree": 0}, "on_each_pair's_order": {"agree": 13, "disagree": 1, "too_close_to_tell": 1}, "mean_difference": -0.48, "mean_absolute_difference_as_percent_of_the_mean_size": 15.8, "mean_absolute_difference_in_changes_between_members_as_percent_of_their_mean_size": 11.7}, "LDA against r²SCAN+rVV10": {"on_each_member's_sign": {"agree": 6, "disagree": 0}, "on_each_pair's_order": {"agree": 14, "disagree": 0, "too_close_to_tell": 1}, "mean_difference": -0.383, "mean_absolute_difference_as_percent_of_the_mean_size": 12.6, "mean_absolute_difference_in_changes_between_members_as_percent_of_their_mean_size": 11.5}, "HSE06 against r²SCAN+rVV10": {"on_each_member's_sign": {"agree": 6, "disagree": 0}, "on_each_pair's_order": {"agree": 14, "disagree": 0, "too_close_to_tell": 1}, "mean_difference": 0.89, "mean_absolute_difference_as_percent_of_the_mean_size": 29.2, "mean_absolute_difference_in_changes_between_members_as_percent_of_their_mean_size": 8.8}}}, {"quantity": "the barrier to uniform reversal by the layered hexagonal structure, in meV per formula unit", "methods_and_checks": ["DFT, from structures that the learned potential PET-MAD proposed. Each semilocal functional has its own relaxations, and any other method is a single point on those of r²SCAN+rVV10. A barrier is its top over the starting state, so it leaves out the larger climb from any lower structure on the way. Barriers have no measured values. The nearest checks against measurements follow, for r²SCAN+rVV10. The steepest slope of a uniform reversal's energy against its polarisation, in stress-free cells, against alloy films' coercive fields: 4.0 times as large on 9 values (mark 50%). This missed our marks. In clamped AlScN it's 6 times. Films switch by nuclei and moving walls. That slope's relative changes, against those of coercive fields: the changes are 39% off; 12 of 14 go the right way. This met our marks."], "members": [{"member": "AlN", "r²SCAN+rVV10": 192.0, "r²SCAN": 200.5, "PBEsol": 162.4, "LDA": 160.6, "HSE06": 190.4}, {"member": "GaN", "note": "No value, as the reversed state had 1 of its 24 columns turn back."}, {"member": "Al0.75Sc0.25N", "r²SCAN+rVV10": 119.6, "r²SCAN": 129.2, "PBEsol": 89.9, "LDA": 83.9, "HSE06": 120.0}, {"member": "Al0.67Sc0.33N", "r²SCAN+rVV10": 96.2, "r²SCAN": 105.3, "PBEsol": 70.1, "LDA": 63.4, "HSE06": 98.8}, {"member": "Al0.83Sc0.17N", "note": "No value, as the reversed state had 1 of its 24 columns turn back."}, {"member": "Ga0.75Sc0.25N", "r²SCAN+rVV10": 235.8, "r²SCAN": 247.5, "PBEsol": 219.8, "LDA": 221.5, "HSE06": 248.3}], "agreement": {"margin": 2.0, "all methods": {"on_each_member's_sign": {"agree": 4, "disagree": 0}, "on_each_pair's_order": {"agree": 6, "disagree": 0}}, "r²SCAN against r²SCAN+rVV10": {"on_each_member's_sign": {"agree": 4, "disagree": 0}, "on_each_pair's_order": {"agree": 6, "disagree": 0}, "mean_difference": 9.72, "mean_absolute_difference_as_percent_of_the_mean_size": 6.0, "mean_absolute_difference_in_changes_between_members_as_percent_of_their_mean_size": 2.1}, "PBEsol against r²SCAN+rVV10": {"on_each_member's_sign": {"agree": 4, "disagree": 0}, "on_each_pair's_order": {"agree": 6, "disagree": 0}, "mean_difference": -25.3, "mean_absolute_difference_as_percent_of_the_mean_size": 15.8, "mean_absolute_difference_in_changes_between_members_as_percent_of_their_mean_size": 9.1}, "LDA against r²SCAN+rVV10": {"on_each_member's_sign": {"agree": 4, "disagree": 0}, "on_each_pair's_order": {"agree": 6, "disagree": 0}, "mean_difference": -28.6, "mean_absolute_difference_as_percent_of_the_mean_size": 17.7, "mean_absolute_difference_in_changes_between_members_as_percent_of_their_mean_size": 13.4}, "HSE06 against r²SCAN+rVV10": {"on_each_member's_sign": {"agree": 4, "disagree": 0}, "on_each_pair's_order": {"agree": 6, "disagree": 0}, "mean_difference": 3.48, "mean_absolute_difference_as_percent_of_the_mean_size": 2.7, "mean_absolute_difference_in_changes_between_members_as_percent_of_their_mean_size": 9.1}}}, {"quantity": "the barrier on the lowest free path found, in meV per formula unit", "methods_and_checks": ["DFT, from structures that the learned potential PET-MAD proposed. Each semilocal functional has its own relaxations, and any other method is a single point on those of r²SCAN+rVV10. A barrier is its top over the starting state, so it leaves out the larger climb from any lower structure on the way. On a free path the rows of atoms needn't reverse in step, so its barrier depends on the cell's size. The main method is r²SCAN+rVV10. The other methods have only the saddle that is highest in the main one. Barriers have no measured values. The nearest checks against measurements follow, for r²SCAN+rVV10. The steepest slope of a uniform reversal's energy against its polarisation, in stress-free cells, against alloy films' coercive fields: 4.0 times as large on 9 values (mark 50%). This missed our marks. In clamped AlScN it's 6 times. Films switch by nuclei and moving walls. That slope's relative changes, against those of coercive fields: the changes are 39% off; 12 of 14 go the right way. This met our marks."], "members": [{"member": "AlN", "r²SCAN+rVV10": 79.7, "r²SCAN": 76.4, "PBEsol": 76.7, "LDA": 80.1, "HSE06": 76.1}, {"member": "GaN", "note": "No value, for a reason that its own record gives."}, {"member": "Al0.75Sc0.25N", "r²SCAN+rVV10": 69.4, "r²SCAN": 68.3, "PBEsol": 65.7, "LDA": 67.1, "HSE06": 67.9}, {"member": "Al0.67Sc0.33N", "r²SCAN+rVV10": 67.0, "r²SCAN": 64.7, "PBEsol": 63.8, "LDA": 64.5, "HSE06": 64.7}, {"member": "Al0.83Sc0.17N", "note": "No value, for a reason that its own record gives."}, {"member": "Ga0.75Sc0.25N", "r²SCAN+rVV10": 82.5, "r²SCAN": 77.5, "PBEsol": 76.5, "LDA": 82.4, "HSE06": 73.5}], "agreement": {"margin": 2.0, "all methods": {"on_each_member's_sign": {"agree": 4, "disagree": 0}, "on_each_pair's_order": {"agree": 4, "disagree": 1, "too_close_to_tell": 1}}, "r²SCAN against r²SCAN+rVV10": {"on_each_member's_sign": {"agree": 4, "disagree": 0}, "on_each_pair's_order": {"agree": 5, "disagree": 0, "too_close_to_tell": 1}, "mean_difference": -2.93, "mean_absolute_difference_as_percent_of_the_mean_size": 3.9, "mean_absolute_difference_in_changes_between_members_as_percent_of_their_mean_size": 22.4}, "PBEsol against r²SCAN+rVV10": {"on_each_member's_sign": {"agree": 4, "disagree": 0}, "on_each_pair's_order": {"agree": 4, "disagree": 0, "too_close_to_tell": 2}, "mean_difference": -3.98, "mean_absolute_difference_as_percent_of_the_mean_size": 5.3, "mean_absolute_difference_in_changes_between_members_as_percent_of_their_mean_size": 16.7}, "LDA against r²SCAN+rVV10": {"on_each_member's_sign": {"agree": 4, "disagree": 0}, "on_each_pair's_order": {"agree": 6, "disagree": 0}, "mean_difference": -1.13, "mean_absolute_difference_as_percent_of_the_mean_size": 1.8, "mean_absolute_difference_in_changes_between_members_as_percent_of_their_mean_size": 19.2}, "HSE06 against r²SCAN+rVV10": {"on_each_member's_sign": {"agree": 4, "disagree": 0}, "on_each_pair's_order": {"agree": 5, "disagree": 1}, "mean_difference": -4.1, "mean_absolute_difference_as_percent_of_the_mean_size": 5.5, "mean_absolute_difference_in_changes_between_members_as_percent_of_their_mean_size": 41.9}}}, {"quantity": "the polarisation that reverses by the layered hexagonal structure, in μC/cm²", "methods_and_checks": ["DFT, from structures that the learned potential PET-MAD proposed. Each semilocal functional has its own relaxations, and any other method is a single point on those of r²SCAN+rVV10. The nearest checks against measurements follow, for r²SCAN+rVV10. The polarisation, against the remanent one of AlScN, AlBN, AlYN, AlGdN, GaScN and ZnMgO films: 7% off on 15 values (mark 10%); the changes are 37% off; 6 of 6 go the right way. This met our marks."], "members": [{"member": "AlN", "r²SCAN+rVV10": 127.1, "r²SCAN": 126.8, "PBEsol": 125.5, "LDA": 127.7}, {"member": "GaN", "note": "No value, as the reversed state had 1 of its 24 columns turn back."}, {"member": "Al0.75Sc0.25N", "r²SCAN+rVV10": 106.5, "r²SCAN": 106.9, "PBEsol": 105.3, "LDA": 106.3}, {"member": "Al0.67Sc0.33N", "r²SCAN+rVV10": 100.8, "r²SCAN": 101.6, "PBEsol": 99.0, "LDA": 99.2}, {"member": "Al0.83Sc0.17N", "note": "No value, as the reversed state had 1 of its 24 columns turn back."}, {"member": "Ga0.75Sc0.25N", "r²SCAN+rVV10": 109.6, "r²SCAN": 109.5, "PBEsol": 109.8, "LDA": 111.6}], "agreement": {"margin": 0.3, "all methods": {"on_each_member's_sign": {"agree": 4, "disagree": 0}, "on_each_pair's_order": {"agree": 6, "disagree": 0}}, "r²SCAN against r²SCAN+rVV10": {"on_each_member's_sign": {"agree": 4, "disagree": 0}, "on_each_pair's_order": {"agree": 6, "disagree": 0}, "mean_difference": 0.2, "mean_absolute_difference_as_percent_of_the_mean_size": 0.4, "mean_absolute_difference_in_changes_between_members_as_percent_of_their_mean_size": 4.6}, "PBEsol against r²SCAN+rVV10": {"on_each_member's_sign": {"agree": 4, "disagree": 0}, "on_each_pair's_order": {"agree": 6, "disagree": 0}, "mean_difference": -1.1, "mean_absolute_difference_as_percent_of_the_mean_size": 1.1, "mean_absolute_difference_in_changes_between_members_as_percent_of_their_mean_size": 7.8}, "LDA against r²SCAN+rVV10": {"on_each_member's_sign": {"agree": 4, "disagree": 0}, "on_each_pair's_order": {"agree": 6, "disagree": 0}, "mean_difference": 0.2, "mean_absolute_difference_as_percent_of_the_mean_size": 1.0, "mean_absolute_difference_in_changes_between_members_as_percent_of_their_mean_size": 14.1}}}]}